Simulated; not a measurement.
{"formula": "SrPd4O8", "space_group": "R-3m", "property": "band gap and magnetic moments under pressure", "method": {"name": "r²SCAN, from cells of slightly less and more volume with the shape and atoms relaxed, at 0 K", "program": "dft", "known_error": "In our tests of r²SCAN on nine mostly stiff crystals without moments, the gap's dE/d ln V was on average 1.0 eV from the measured one and its dE/dP 7 meV per GPa, though a soft crystal's error per GPa can be many times that, and those tests say nothing of a magnet's slopes."}, "notes": ["The remaining notes are on the crystal's structure and ground state.", "r²SCAN can choose the wrong magnetic order, or give one to a crystal that really has none."], "caution": "The crystal's structure or ground state is in some doubt; see the notes after the results.", "values": {"gap_slope_with_pressure_meV_per_GPa": -22.7, "gap_slope_with_log_volume_eV": 1.75, "least_direct_gap_slope_with_log_volume_eV": 1.62, "log_moment_slope_with_log_volume": 0.06, "hydrostatic_bulk_modulus_GPa": 77.2}, "structure": {"cell": {"a": 6.192, "c": 17.914}, "sites": [["Sr", "3a", 0, 0, 0], ["Pd", "3b", 0, 0, 0.5], ["Pd", "9d", 0.5, 0, 0.5], ["O", "6c", 0, 0, 0.2213], ["O", "18h", 0.1535, 0.8465, 0.108]], "relaxed_in": "r²SCAN", "starting_structure": "a calculated one from the Alexandria database"}, "ground_state": {"method": "r²SCAN", "program": "dft", "energy_above_hull_meV_per_atom": 70, "band_gap_eV": 0.27, "magnetic_order": "antiferromagnetic"}, "notes_on_the_results": {"notes": ["With 1% less and more volume (steps of 0.01 in ln V), and the shape and atoms relaxed, in the same magnetic order, the pressure changes by +0.79 and −0.76 GPa, which is a bulk modulus of 77.2 GPa. Each 1% of volume changes a by 0.18% and c by 0.64%.", "The r²SCAN gap changes by −18 meV when squeezed and by +17 meV when stretched, so dE/d ln V is 1.75 eV and dE/dP is −22.7 meV per GPa.", "The least direct gap changes by −17 meV when squeezed and by +16 meV when stretched, so its dE/d ln V is 1.62 eV and its dE/dP is −21.0 meV per GPa.", "The integral of the spin density's size, which is 0.17 μB per atom, changes by −0.07% when squeezed and by +0.05% when stretched, so d ln m/d ln V is 0.06.", "The remaining notes are on the crystal's structure and ground state.", "Without a U, the gap in r²SCAN of a compound with moments on an open d shell can be several times too narrow."]}, "run_times": {"this_property": ["r²SCAN relaxation in a fixed cell, 7 runs (26 atoms, 98 k-points, spin-polarised): from 39 s (1 step) to 3.6 min (4 steps) on 16 vCPUs (Intel Xeon), summing to 10 min.", "r²SCAN single point with band energies, 3 runs (26 atoms, 98 k-points, spin-polarised): from 1.8 min (bands at 109 k-points) to 2.0 min (bands at 124 k-points) on 16 vCPUs (Intel Xeon), summing to 5.7 min.", "Together these used 4.3 vCPU-hours."]}}